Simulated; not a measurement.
{"formula": "V2MnIr", "space_group": "F-43m", "property": "Mössbauer parameters", "of": {"nucleus": "193Ir"}, "method": {"name": "r²SCAN", "program": "dft", "known_error": "In our tests its isomer shifts missed 7 measured ones by 0.12 mm/s on average, of a range of 2.5, but none was in an alloy."}, "notes": ["The parameters are for atoms at rest. They are calculated with harder PAW data than usual. Velocities are for the γ ray of 73 keV.", "The hyperfine field rests on the calculated magnetic order, leaves out its orbital and dipolar parts, which can be as large, and isn't given as a value. It has hardly been tested at this nucleus, and may be several times off.", "The isomer shift is against Ir metal, from the density at the nucleus by a straight line that is fitted to the measured shifts of 7 sites. So few sites make the known error itself unsure, and five of them are complex ions, which we calculated in salts of our own choice.", "The values leave out spin–orbit coupling.", "The remaining notes are on the crystal's structure and ground state.", "r²SCAN can give a metal moments that are too large, or that the real one lacks, and can choose the wrong order.", "r²SCAN's large moments on V made several metals' volumes over 5% too large in our tests."], "values": {"sites": {"Ir": {"isomer_shift_mm_per_s": 1.45, "quadrupole_splitting_mm_per_s": 0, "contact_hyperfine_field_T": null}}}, "structure": {"cell": {"a": 6.022}, "sites": [["V", "4a", 0, 0, 0], ["V", "4c", 0.25, 0.25, 0.25], ["Mn", "4b", 0.5, 0.5, 0.5], ["Ir", "4d", 0.75, 0.75, 0.75]], "relaxed_in": "r²SCAN", "starting_structure": "a calculated one from the Open Quantum Materials Database"}, "ground_state": {"method": "r²SCAN", "program": "dft", "energy_above_hull_meV_per_atom": 0, "magnetic_order": "ferrimagnetic"}, "notes_on_the_results": {"notes": ["At Ir the calculation gives a contact hyperfine field of −51.4 T, counted as positive along the crystal's net spin moment.", "By Löwdin's projections, Ir's d orbitals hold 7.99 electrons. These counts move charge from anions to cations, so they compare only between sites with like neighbours, and to about 0.03 electron."]}, "run_times": {"this_property": ["r²SCAN single point with electric field gradients (4 atoms, 26×26×26 k-mesh, spin-polarised, 800 eV cutoff): 92 s on 16 vCPUs (AMD EPYC).", "r²SCAN single point with electric field gradients (4 atoms, 19×19×19 k-mesh, spin-polarised, 800 eV cutoff): 3.0 min on 4 vCPUs (Intel Xeon).", "r²SCAN single point (4 atoms, 16×16×16 k-mesh, spin-polarised): 55 s on 4 vCPUs (Intel Xeon).", "Together these used 40 vCPU-minutes."]}}